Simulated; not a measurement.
{"formula": "BaRh2GaAs", "space_group": "I4mm", "property": "relaxed structure and formation energy", "method": {"name": "r²SCAN", "program": "dft", "known_error": "On compounds other than oxides and halides in our tests, it missed measured formation enthalpies by 0.06 eV per atom and volumes by 1.6% on average. Its competing phases and elements may have used any of our builds. Put on one zero, their energies agreed within 0.13 meV per atom in nine of ten, but about one magnetic run in fifty ended in another state."}, "notes": ["A learned potential took the relaxation's first steps, and DFT finished it. No distortion of lower symmetry was looked for, except any that an order of spins or orbitals brings, so the crystal may be unstable against one.", "The hull is built from a list of measured and predicted phases of these elements, in the same method. Most of those were relaxed by a learned potential and then loosely by DFT, which in a few left the potential's cell as it was.", "In our tests the cohesive energies of 22 transition metals missed by 0.4 eV per atom on average, and a compound carries its elements' errors in proportion.", "The states at the Fermi level are averaged over about 0.1 eV.", "Our list of phases has no other structure of this formula, so none was compared."], "values": {"formation_energy_eV_per_atom": -0.875, "energy_above_hull_meV_per_atom": 31, "cohesive_energy_eV_per_atom": 4.6, "band_gap_eV": 0.0, "states_at_fermi_level_per_eV_per_atom": 0.25, "unenhanced_sommerfeld_coefficient_mJ_per_K2_per_mol_of_atoms": 0.59, "density_g_per_cm3": 7.58, "volume_Å3_per_atom": 21.36, "magnetic_order": "none", "dimensions_of_bonding": 3, "is_polar": true, "nearest_neighbours_Å": {"Rh–As": 2.42, "Rh–Ga": 2.45, "Ba–As": 3.43}, "neighbours": {"Ba": "4 As at 3.43 Å [BaAs₄, all to one side, with angles of 76 and 120°]", "Rh": "2 As at 2.42 Å, 2 Ga at 2.45 Å and 4 Rh at 2.97 Å", "Ga": "4 Rh at 2.45 Å", "As": "4 Rh at 2.42 Å and 4 Ba at 3.43 Å"}, "shortest_distances_of_other_pairs_Å": {"Ba–Ga": 3.51, "Ba–Rh": 3.59}, "lowest_mixture_of_other_formulas": [{"formula": "BaRhAs", "space_group": "P2_13", "share_of_atoms": 0.6, "formation_energy_eV_per_atom": -1.026, "structure_is_from": "OQMD"}, {"formula": "RhGa", "space_group": "Pm-3m", "share_of_atoms": 0.4, "formation_energy_eV_per_atom": -0.727, "structure_is_from": "the Materials Project"}], "energy_above_that_mixture_meV_per_atom": 31}, "structure": {"cell": {"a": 4.201, "c": 12.102}, "sites": [["Ba", "2a", 0, 0, 0], ["Rh", "4b", 0, 0.5, 0.2405], ["Ga", "2a", 0, 0, 0.3455], ["As", "2a", 0, 0, 0.6409]], "relaxed_in": "r²SCAN", "before_relaxation": {"source": "a calculated one from the Open Quantum Materials Database", "space_group": "I4mm", "cell": {"a": 4.25, "c": 11.982}, "sites": [["Ba", "2a", 0, 0, 0], ["Rh", "4b", 0, 0.5, 0.2416], ["Ga", "2a", 0, 0, 0.3499], ["As", "2a", 0, 0, 0.6395]]}}, "notes_on_the_results": {"notes": ["Through its 4 As, Ba shares edges with 4 Ba, and corners with 4 Ba (Ba–As–Ba 120°). That count leaves out Rh and Ga.", "The strongest bonds, judged by their lengths, form a three-dimensional network only if contacts that aren't among the listed neighbours are counted too, of which the shortest is Ba–Ga at 3.51 Å.", "The formation energy is relative to bcc Ba, fcc Rh, α-Ga and black As (not its usual form).", "No lower state came from starting with parallel spins.", "Its electrons could fill whole bands, but these overlap the next by at least 1.37 eV."]}, "run_times": {"relaxation_and_ground_state": ["The learned potential PET-MAD, first guess at the structure, which DFT may not use (5 atoms): 14 s on 4 vCPUs (AMD EPYC).", "r²SCAN single point, 5 runs (5 atoms): from 12 s (288 k-points, light settings) to 28 s (800 k-points) on 4 vCPUs (Intel Xeon), summing to 1.8 min.", "r²SCAN relaxation (5 atoms, 400 k-points, 6 steps): 24 s on 4 vCPUs (Intel Xeon).", "r²SCAN single point with band energies (5 atoms, 400 k-points, bands at 184 k-points): 35 s on 4 vCPUs (Intel Xeon).", "Together these used 12 vCPU-minutes."]}}